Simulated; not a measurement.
{"material": "amorphous SiO₂/largely crystalline HfO₂ with an oxide layer of 75% La and 25% Mg", "family": "dipole layers between amorphous silica and largely crystalline hafnia", "design": {"dopant": "La", "codopant": "Mg", "share": 25}, "added_cations_1e14_per_cm2": {"La": 5.44, "Mg": 1.81}, "method": "Learned potentials made this structure. NEP89 quenched the two films, and PET-MAD relaxed them, and then, with every mass set to 25 u, melted the middle of the stack at 5000 K, held it at 3200 K for 4.5 ps, cooled it to 1400 K in 9 ps and then to 100 K, and relaxed it. r²SCAN at 500 eV (PAW, Γ point, dipole correction) then relaxed it for up to 12 steps, towards 0.12 eV/Å. Atoms tagged 0 stayed where the potentials put them, and those tagged 2 moved as one body. The undoped stacks' and crystalline oxides' values were calculated beforehand in the DFT code, with the same PAW files. A threshold shift is the vacuum step of a blank, which is the same stack with a layer of HfO₂, less this stack's.", "check_against_measurements": "This method missed its check: for six elements, differences between mean shifts were 0.32 V off, where 0.25 was allowed and predicting no change gives 0.44. That supports a large change's direction, and not its size. The other quantities are unchecked.", "limits": "There is no silicon channel, gate metal or fixed charge, and the layer was put at the interface by hand. The potentials have no explicit long-range electrostatics. PET-MAD's energies favour large dipoles more than r²SCAN's do, so it probably exaggerates differences between layers. The slab's free faces can set its gap. The melt's height is fixed by an assumed volume for each oxide, which the added thickness mostly repeats.", "note": "This is one small glass. Its step scatters from glass to glass by 0.6 to 1.2 V, depending on the layer, so only the mean of many is a prediction. A state's shares are as the DFT code divides it among the atoms, and another division would give other shares.", "zero_of_the_shifts": "The blank only adds HfO₂ to HfO₂, which should shift nothing, yet its vacuum step lies 0.26 ± 0.05 V from that of the stack with no layer, for an unknown cause. So the zero of these shifts is unsure by about that much, and those from the blank were mostly more negative than the measured ones.", "threshold_shift_of_all_cells_V": {"mean": -0.544, "standard_error": 0.069, "cells": 126, "mean_from_the_stack_with_no_layer": -0.279}, "r2SCAN": {"vacuum_step_hafnia_less_silica_eV": -0.415, "slab_gap_eV": 3.914, "highest_filled_state_shares": {"O": 0.94, "Si": 0.01, "Hf": 0.05, "La": 0.0, "Mg": 0.0}, "lowest_empty_state_shares": {"O": 0.63, "Si": 0.12, "Hf": 0.09, "La": 0.13, "Mg": 0.03}, "threshold_shift_V": -1.11, "largest_force_left_eV_per_angstrom": 0.119, "dopants": {"La": {"effective_coordination_number": 5.31, "oxygen_bond_angstrom": 2.411, "share_of_its_oxygens_on_Si": 0.57, "share_of_its_oxygens_on_Hf": 0.43}, "Mg": {"effective_coordination_number": 3.54, "oxygen_bond_angstrom": 1.967, "share_of_its_oxygens_on_Si": 0.43, "share_of_its_oxygens_on_Hf": 0.29}}, "Si_O_Si_bridges": 40, "oxygens_on_one_Si": 16, "O_O_bonds": 0}, "structure_from_the_learned_potentials": {"cell_angstrom": [10.5, 10.5, 29.0], "elements": "O Si Si O O O Si O O O O Si O Si Si O Si Si O O O Si Si O O O O O O O O O Si O O O Si Si O O O Si O O O O Si O Si O Si O O O O Si O O Si Si O O Si Si O O Si O Si O O O Hf O O Hf O O Hf O O O Hf Hf Hf O O Hf O O Hf O O Hf O O O Hf O O O O O O Hf Hf O O O O O O O O O O O Hf Hf O O O O O O Hf Hf O O Hf O O Hf Hf Hf O O O O Hf O Hf Hf Hf O La Mg O La O O O La O O La O O La O La O Mg", "tags": "1101111001111010111110111011011110010100000000110000011001111100100100001221221122211221221112221111111221112112122212211121221222112222211112211111111111111111111", "positions_angstrom": [[1.591, 2.414, 9.236], [1.681, 8.001, 9.318], [0.545, 3.571, 8.757], [2.522, 0.983, 11.242], [0.072, 4.596, 9.932], [8.632, 10.484, 12.763], [6.528, 3.845, 11.601], [4.433, 6.752, 5.17], [5.133, 9.379, 5.666], [9.686, 1.16, 10.404], [4.866, 5.529, 9.384], [8.994, 5.271, 13.179], [8.414, 0.316, 15.702], [8.955, 9.348, 6.806], [3.655, 4.192, 12.362], [5.259, 4.156, 5.226], [10.049, 6.07, 10.425], [9.588, 10.412, 11.491], [2.914, 9.596, 12.996], [6.415, 2.307, 12.081], [9.774, 6.103, 12.005], [8.358, 6.497, 8.06], [2.12, 9.931, 11.655], [7.43, 1.194, 19.946], [6.839, 4.067, 10.005], [4.256, 7.725, 7.607], [7.801, 4.415, 12.44], [10.075, 2.298, 15.831], [6.817, 6.023, 7.984], [4.367, 1.772, 9.564], [0.481, 7.331, 15.95], [9.868, 4.166, 13.95], [5.632, 0.709, 9.367], [9.848, 2.943, 7.783], [9.446, 10.3, 8.02], [3.61, 7.87, 16.142], [4.066, 5.213, 5.604], [2.898, 2.18, 10.184], [5.896, 3.523, 7.636], [5.955, 1.586, 5.711], [10.474, 4.151, 5.493], [6.244, 3.152, 6.09], [1.408, 8.662, 7.843], [2.59, 8.597, 5.603], [10.284, 9.016, 5.881], [8.441, 7.936, 7.38], [7.357, 2.649, 19.236], [9.645, 0.6, 17.954], [6.064, 0.06, 6.324], [7.864, 3.404, 5.904], [1.165, 8.214, 6.31], [2.559, 4.74, 5.156], [1.379, 4.453, 7.659], [7.263, 1.137, 9.209], [2.382, 9.078, 10.291], [1.242, 4.994, 6.108], [0.971, 6.608, 6.139], [2.553, 6.65, 9.216], [9.852, 0.802, 16.382], [8.683, 0.397, 9.323], [5.605, 10.253, 10.669], [7.025, 8.49, 16.186], [9.262, 3.897, 6.568], [3.867, 6.323, 8.397], [8.591, 9.566, 10.398], [5.434, 0.229, 7.824], [4.122, 8.143, 6.009], [8.68, 6.414, 9.628], [6.134, 4.733, 8.697], [9.126, 5.378, 7.21], [7.634, 10.082, 6.167], [3.843, 5.244, 7.203], [1.773, 8.719, 15.927], [5.562, 7.646, 22.027], [5.56, 10.37, 21.834], [1.954, 10.273, 19.672], [9.061, 7.646, 22.026], [7.313, 5.16, 23.788], [0.281, 7.381, 18.484], [7.1, 6.246, 19.878], [9.064, 10.369, 21.834], [0.311, 2.719, 23.838], [9.061, 3.867, 23.415], [9.222, 4.697, 19.791], [5.458, 9.828, 19.664], [3.81, 5.16, 23.789], [9.059, 2.395, 22.026], [3.966, 1.931, 18.335], [3.81, 7.968, 23.84], [7.311, 2.718, 23.844], [9.205, 10.114, 19.605], [0.324, 0.888, 20.279], [0.392, 7.405, 10.071], [9.063, 9.116, 23.417], [0.312, 7.968, 23.84], [0.312, 10.411, 23.791], [7.309, 3.776, 20.408], [2.044, 4.806, 19.79], [8.573, 3.248, 18.357], [7.158, 3.383, 15.648], [9.139, 8.48, 18.011], [0.344, 8.892, 19.866], [1.967, 6.034, 18.167], [0.31, 5.161, 23.789], [2.062, 3.866, 23.415], [7.399, 7.428, 18.138], [3.917, 3.076, 16.638], [3.089, 3.576, 10.958], [7.311, 10.409, 23.791], [7.374, 9.111, 19.715], [3.647, 3.6, 19.589], [9.063, 5.12, 21.831], [5.988, 0.763, 14.658], [2.062, 10.369, 21.834], [5.562, 5.12, 21.832], [5.562, 2.395, 22.028], [9.288, 5.936, 18.188], [5.562, 3.867, 23.415], [7.311, 6.531, 22.315], [1.859, 8.695, 17.89], [3.601, 8.89, 19.721], [0.302, 6.245, 20.219], [2.062, 2.394, 22.026], [4.812, 5.596, 18.001], [3.811, 2.719, 23.841], [3.811, 1.28, 22.317], [5.459, 4.874, 19.78], [7.312, 7.968, 23.842], [2.06, 5.12, 21.832], [2.062, 9.116, 23.416], [0.427, 3.731, 19.642], [2.327, 0.924, 18.074], [0.31, 6.53, 22.314], [5.562, 9.116, 23.417], [0.31, 1.28, 22.315], [2.061, 7.646, 22.024], [3.811, 10.41, 23.792], [3.898, 0.907, 20.188], [4.624, 5.16, 15.129], [3.676, 7.372, 18.289], [3.821, 6.214, 20.202], [7.31, 1.28, 22.317], [3.811, 6.531, 22.314], [5.635, 4.289, 16.557], [8.413, 6.273, 14.305], [4.644, 0.878, 13.004], [6.521, 10.447, 16.346], [5.516, 8.177, 18.335], [5.587, 7.241, 14.777], [5.204, 4.656, 12.087], [0.415, 10.203, 15.691], [7.026, 5.853, 16.782], [8.01, 2.043, 14.025], [2.768, 5.312, 13.072], [6.768, 8.41, 13.26], [2.548, 4.257, 15.082], [5.952, 3.107, 18.465], [3.584, 2.942, 13.452], [9.08, 4.54, 16.251], [5.402, 0.451, 17.965], [8.798, 8.62, 14.699], [0.504, 9.833, 11.929], [7.02, 9.347, 11.647]]}, "structure_after_r2SCAN": {"cell_angstrom": [10.5, 10.5, 29.0], "elements": "O Si Si O O O Si O O O O Si O Si Si O Si Si O O O Si Si O O O O O O O O O Si O O O Si Si O O O Si O O O O Si O Si O Si O O O O Si O O Si Si O O Si Si O O Si O Si O O O Hf O O Hf O O Hf O O O Hf Hf Hf O O Hf O O Hf O O Hf O O O Hf O O O O O O Hf Hf O O O O O O O O O O O Hf Hf O O O O O O Hf Hf O O Hf O O Hf Hf Hf O O O O Hf O Hf Hf Hf O La Mg O La O O O La O O La O O La O La O Mg", "tags": "1101111001111010111110111011011110010100000000110000011001111100100100001221221122211221221112221111111221112112122212211121221222112222211112211111111111111111111", "positions_angstrom": [[1.591, 2.395, 9.191], [1.703, 8.016, 9.315], [0.545, 3.571, 8.757], [2.566, 0.998, 11.2], [0.08, 4.604, 9.921], [8.71, 10.634, 12.746], [6.484, 4.011, 11.593], [4.433, 6.752, 5.17], [5.133, 9.379, 5.666], [9.711, 1.227, 10.351], [4.872, 5.542, 9.374], [8.971, 5.449, 13.12], [8.558, 0.652, 15.644], [8.955, 9.348, 6.806], [3.587, 4.233, 12.29], [5.259, 4.156, 5.226], [10.072, 6.093, 10.389], [9.634, 10.501, 11.466], [2.931, 9.661, 13.007], [6.462, 2.477, 12.089], [9.859, 6.173, 11.966], [8.358, 6.497, 8.06], [2.159, 9.963, 11.64], [7.499, 1.405, 19.814], [6.848, 4.094, 9.996], [4.256, 7.725, 7.607], [7.662, 4.778, 12.399], [10.323, 2.61, 15.822], [6.817, 6.023, 7.984], [4.384, 1.817, 9.523], [0.552, 7.637, 15.84], [9.727, 4.216, 13.823], [5.652, 0.761, 9.345], [9.848, 2.943, 7.783], [9.446, 10.3, 8.02], [3.7, 8.136, 16.074], [4.066, 5.213, 5.604], [2.904, 2.195, 10.139], [5.896, 3.523, 7.636], [5.955, 1.586, 5.711], [10.474, 4.151, 5.493], [6.244, 3.152, 6.09], [1.408, 8.662, 7.843], [2.59, 8.597, 5.603], [10.284, 9.016, 5.881], [8.441, 7.936, 7.38], [7.405, 2.867, 19.123], [9.789, 0.84, 17.867], [6.064, 0.06, 6.324], [7.864, 3.404, 5.904], [1.165, 8.214, 6.31], [2.559, 4.74, 5.156], [1.379, 4.453, 7.659], [7.282, 1.186, 9.156], [2.422, 9.071, 10.298], [1.242, 4.994, 6.108], [0.971, 6.608, 6.139], [2.56, 6.655, 9.218], [10.023, 1.108, 16.312], [8.697, 0.443, 9.304], [5.649, 10.321, 10.653], [7.144, 8.776, 16.178], [9.262, 3.897, 6.568], [3.867, 6.323, 8.397], [8.619, 9.635, 10.399], [5.434, 0.229, 7.824], [4.122, 8.143, 6.009], [8.682, 6.411, 9.623], [6.134, 4.733, 8.697], [9.126, 5.378, 7.21], [7.634, 10.082, 6.167], [3.843, 5.244, 7.203], [1.886, 8.991, 15.836], [5.619, 7.848, 21.903], [5.618, 10.571, 21.709], [2.016, 10.476, 19.548], [9.118, 7.847, 21.901], [7.37, 5.362, 23.664], [0.347, 7.616, 18.36], [7.174, 6.434, 19.764], [9.121, 10.571, 21.71], [0.368, 2.921, 23.714], [9.118, 4.069, 23.291], [9.254, 4.932, 19.672], [5.514, 10.02, 19.558], [3.868, 5.362, 23.664], [9.116, 2.597, 21.901], [4.029, 2.126, 18.239], [3.868, 8.17, 23.716], [7.368, 2.92, 23.72], [9.285, 10.343, 19.487], [0.403, 1.101, 20.161], [0.381, 7.434, 10.0], [9.12, 9.318, 23.293], [0.369, 8.17, 23.716], [0.369, 10.612, 23.667], [7.354, 3.972, 20.31], [2.082, 5.016, 19.667], [8.608, 3.486, 18.24], [7.203, 3.604, 15.547], [9.231, 8.736, 17.876], [0.406, 9.101, 19.76], [2.016, 6.238, 18.034], [0.367, 5.362, 23.664], [2.119, 4.068, 23.291], [7.485, 7.674, 18.049], [3.963, 3.249, 16.528], [3.05, 3.603, 10.884], [7.368, 10.611, 23.666], [7.45, 9.314, 19.574], [3.682, 3.806, 19.461], [9.12, 5.322, 21.707], [6.068, 0.917, 14.598], [2.119, 10.57, 21.709], [5.619, 5.322, 21.708], [5.619, 2.597, 21.904], [9.319, 6.192, 18.065], [5.619, 4.068, 23.291], [7.368, 6.733, 22.191], [1.933, 8.917, 17.801], [3.661, 9.096, 19.636], [0.35, 6.463, 20.089], [2.119, 2.596, 21.902], [4.853, 5.792, 17.88], [3.869, 2.921, 23.717], [3.868, 1.482, 22.192], [5.508, 5.076, 19.659], [7.369, 8.17, 23.718], [2.118, 5.322, 21.708], [2.119, 9.318, 23.292], [0.458, 3.961, 19.507], [2.411, 1.103, 17.929], [0.368, 6.732, 22.19], [5.619, 9.318, 23.293], [0.367, 1.482, 22.191], [2.118, 7.848, 21.9], [3.868, 10.612, 23.668], [3.958, 1.112, 20.068], [4.616, 5.36, 15.02], [3.732, 7.583, 18.203], [3.871, 6.416, 20.079], [7.368, 1.482, 22.193], [3.868, 6.733, 22.19], [5.645, 4.503, 16.43], [8.582, 6.506, 14.272], [4.722, 0.951, 12.975], [6.654, 10.72, 16.304], [5.575, 8.357, 18.263], [5.681, 7.455, 14.822], [5.105, 4.76, 11.988], [0.545, 10.496, 15.59], [7.029, 6.105, 16.636], [8.09, 2.261, 13.925], [2.621, 5.296, 12.975], [6.839, 8.574, 13.271], [2.503, 4.321, 15.03], [6.002, 3.317, 18.351], [3.604, 2.988, 13.376], [9.107, 4.77, 16.161], [5.476, 0.658, 17.872], [8.932, 8.866, 14.732], [0.54, 9.883, 11.88], [7.055, 9.386, 11.616]]}, "run_times": ["melt and quench of 2 cells with the learned potential PET-MAD, 64 runs (163 atoms): 2,056 to 5,463 s each on 4 vCPUs (AMD EPYC, Intel Xeon).", "r²SCAN relaxation, 126 runs (163 atoms): 130 to 1,142 s each on 16 vCPUs (AMD EPYC, Intel Xeon).", "HSE06 single point, 4 runs (163 atoms): 418 to 1,018 s each on 16 vCPUs (AMD EPYC, Intel Xeon)."]}